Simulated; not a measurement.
{"film": "amorphous In–Ga–Zn oxide (In:Ga:Zn = 5:1:3)", "defect": "one added H", "method": "Plane-wave PAW DFT in VASP 6.6.1, with the potentials In_d, Ga_d_GW, Zn, O and H, at 450 eV, in a periodic amorphous cell of about 72 metal atoms, made self-consistent at the one k-point (¼, ¼, ¼). Each run begins with a rough one in PBEsol, which in a charged cell gives a BRMIX warning, as it starts from neutral atoms. Every run is a single point at a structure that r²SCAN relaxed in our DFT code, in a cell that a learned potential had quenched. A defect's structure is a minimum from a search about one site. It needn't be the lowest there, nor its charge the stable one. The cell has one defect for about 100 O, and a uniform background cancels any charge. Its O are matched to the perfect film's by the least movement, which also names any vacant site, and a distance from the defect is from the nearest of that site and its H. r²SCAN and LAK are meta-GGAs, and HSE06 is a screened hybrid. A shift is a core electron's binding energy, as XPS sees it, less its element's mean in the perfect cell. An initial-state shift has no hole, and is that of the depth of r²SCAN's 1s level, for the metals too. A shift with the hole comes from the cost in total energy of taking an electron from one atom's O 1s, In 3d, Ga 2p or Zn 2p shell and out of the cell, while the valence electrons relax, without spin, and the atoms and the other core electrons are held. That cost less the 1s level's depth is set against its mean over eight O, or two atoms of that metal, drawn at random from the perfect cell, and the difference is added to the initial-state shift. A defect's cell is aligned with the perfect one on the levels of the half of the atoms that lie furthest from the defect. The atoms described are any hydroxyl's O, the nearest metal to any H on metal and, where electrons are trapped, the nearby metal or pair of metals whose spheres gain most s electrons in r²SCAN. Beside an H, those must also match the metals that hold the electrons in our DFT code. If that leaves no O or no metal, the most changed one is added, which is that within 4 Å whose 1s level the defect moves most, up or down. In, Ga and Zn count as bonded to O within 2.65, 2.35 and 2.5 Å, and to H within 2.45, 2.2 and 2.25, and H to O within 1.3.", "film's_making": "The film is modelled by 6 cubic, periodic and stoichiometric cells of 168 atoms, with no surface and no hydrogen of their own. A learned potential cooled each from a melt, at 10 K/ps from 1,900 to 700 K, at no pressure. 2 more of this film's cells were dropped for beginning to crystallise. r²SCAN relaxed the cells to zero pressure, though a cube keeps a shear stress of about 1 GPa, and aged them: it put a vacancy (neutral, and +2) or a proton at each O, or a hydride beside each metal atom, relaxed, undid that and relaxed again, and kept any form that was over 0.04 eV lower with no O–O or metal–metal bond. A wider search can still find lower ones. A sputtered or ALD film isn't made so, and its structure may differ.", "known_errors": "An initial-state shift can have the wrong sign beside a defect: in our first 450 or so defects, r²SCAN's hole added 0.4 to 1.0 eV at a hydroxyl, and took 0.3 to 1.0 eV from a metal with trapped electrons, 0.2 ± 0.1 from a hydride's metal and 0.1 ± 0.2 from an O beside a vacancy. Beside a charged defect that was alone, with no free carriers, the shifts would be roughly 0.2 eV higher for each positive charge and lower for each negative one, which can be 100% of them, and that isn't added. The few drawn atoms leave the zero of the shifts with a hole unsure by about 0.04 eV, or 8% of a shift of 0.5 eV. In five defects' cells, a cutoff of 600 eV or four k-points moved r²SCAN's shifts by at most 0.01 eV, or 2% of their mean size. Between gases, such shifts were within about 5% of those of PySCF with all electrons, though each metal had only two or three gases. No larger cell was tried, and no second code has repeated a film.", "lab_check": "Against hydroxyls' measured O 1s shifts in eight crystalline hydroxides and oxyhydroxides, r²SCAN's were 14% (0.16 eV) off on average, mostly too small, which passes our bar of 25%. LAK's and HSE06's were 12% off. In amorphous InGaZnO₄, ZnGa₂O₄ and ZnAl₂O₄, seven separations of O 1s from a metal's line, less the same in that metal's own oxide, were 92% (0.23 eV) off in r²SCAN, which misses that bar, though the sources themselves scatter by 0.1 to 0.3 eV. The shifts of metal–metal bonds in GaSe and InSe had the right sign and were 33% too small, but are too few for a test. No shift at a vacancy or a hydride was checked.", "series": "XPS shifts: added H atoms in amorphous In–Ga–Zn oxide (In:Ga:Zn = 5:1:3)", "cell": {"name": "cell 5, site 82", "atoms_with_no_defect": "In40 Ga8 Zn24 O96", "side_Å": 12.97, "film's_density_g/cm³": 6.31}, "charge": "−1", "hydrogen_is": "a hydroxyl", "atoms_within_4_Å_of_the_defect_or_described_below,_by_their_numbers_in_this_cell,_xyz_in_Å": "H 168: 0.00 0.00 0.00; O 147: 0.53 -0.38 0.71; O 115: 0.50 -1.40 -1.87; In 12: -0.73 -0.36 2.40; In 38: 0.74 -2.48 -0.01; In 6: 0.77 2.35 -0.84; O 126: -0.65 1.33 -2.24; Ga 41: -0.91 -0.44 -2.51; Zn 63: -1.01 2.62 1.02; O 152: -2.50 -0.71 -1.54; O 145: -2.47 -1.16 1.40; In 32: 3.05 0.45 0.43; O 101: 2.77 -1.47 -0.43; O 82: 2.54 1.17 -1.56; O 129: -1.94 1.34 2.20; O 118: 2.37 2.48 0.85; In 27: 2.53 -0.84 -2.42; O 158: -0.74 -3.35 1.44; O 90: 0.50 0.92 3.73; O 94: 3.11 0.23 2.50; O 110: 0.13 -1.78 3.58", "about_this_form": ["A wider search in r²SCAN has since found a lower form at this site and charge.", "In r²SCAN this form's highest filled level lies over the conduction edge or within 0.3 eV of it, so in a larger cell the band may take its electrons.", "Its H is bonded as at charge +1, and metals nearby trap the two further electrons. Except in Ga-rich films with no In, such forms nearly always lie over their site's form at +1 in HSE06, even with the Fermi level at the conduction edge."], "atoms": [{"line": "O 1s of atom 147", "is": "a hydroxyl's O", "neighbours_(and_how_many_O_each_metal_has)": "In at 2.10 Å (5 O), In at 2.23 Å (6 O); H at 0.969 Å", "from_the_defect_Å": 0.97, "in_the_perfect_film": "In at 2.03 Å (5 O), In at 2.18 Å (7 O), In at 2.26 Å (6 O)", "moved_from_there_Å": 0.24, "initial-state_shift_in_r²SCAN_eV": 1.15, "of_which_the_change_from_the_perfect_film_eV": 1.55, "shift_with_the_hole_eV": {"r²SCAN": 1.7, "LAK": 1.84, "HSE06": 1.68}}, {"line": "In 3d of atom 6", "is": "a metal with a share of the trapped electrons", "neighbours": "O at 2.10, 2.24, 2.25 and 2.33 Å; nearest metal Zn at 2.58 Å", "from_the_defect_Å": 2.61, "in_the_perfect_film": "O at 2.09, 2.12, 2.14, 2.20 and 2.21 Å; nearest metal Zn at 3.18 Å", "moved_from_there_Å": 0.4, "s_electrons_gained_in_r²SCAN": 0.16, "initial-state_shift_in_r²SCAN_eV": 0.3, "of_which_the_change_from_the_perfect_film_eV": -0.03, "shift_with_the_hole_eV": {"r²SCAN": -0.33, "LAK": -0.38, "HSE06": -0.41}}, {"line": "Zn 2p of atom 63", "is": "a metal with a share of the trapped electrons", "neighbours": "O at 1.98, 2.00 and 2.04 Å; nearest metal In at 2.58 Å", "from_the_defect_Å": 2.99, "in_the_perfect_film": "O at 1.93, 1.94, 2.01 and 2.02 Å; nearest metal Zn at 2.82 Å", "moved_from_there_Å": 0.27, "s_electrons_gained_in_r²SCAN": 0.08, "initial-state_shift_in_r²SCAN_eV": 0.81, "of_which_the_change_from_the_perfect_film_eV": 0.43, "shift_with_the_hole_eV": {"r²SCAN": -0.09, "LAK": -0.18, "HSE06": -0.18}}], "other_atoms_within_4_Å": {"columns": "the atom (and its neighbours), its distance from the defect in Å, its initial-state shift in r²SCAN, and the change in that from the perfect film, in eV", "rows": ["O 115 (In2Ga) 2.39 -0.16 0.28", "In 12 (5 O) 2.53 0.04 0.09", "In 38 (6 O, was 7 O) 2.59 0.23 0.14", "O 126 (In2Ga) 2.68 -0.25 -0.42", "Ga 41 (4 O) 2.71 0.01 -0.10", "O 152 (InGa2) 3.03 0.60 0.00", "O 145 (In2Zn, was In3Zn) 3.06 -0.07 -0.25", "In 32 (5 O, was 6 O) 3.12 -0.10 0.35", "O 101 (In4) 3.17 0.10 0.18", "O 82 (In4) 3.20 0.63 0.33", "O 129 (In3Zn) 3.22 0.11 -0.17", "O 118 (In4) 3.54 0.06 -0.14", "In 27 (6 O) 3.60 0.05 0.29", "O 158 (In2GaZn) 3.73 0.12 0.10", "O 90 (In3Zn) 3.87 -0.10 0.00", "O 94 (In2Zn) 3.99 -0.57 0.11", "O 110 (InGaZn2) 4.00 -0.13 0.16"]}, "initial-state_shifts_in_r²SCAN_of_the_cell's_95_O_other_than_a_hydroxyl's": {"mean_change_from_the_perfect_film_of_the_12_within_4_Å_eV": 0.02, "greatest_eV": {"here": 0.88, "at_the_same_sites_in_the_perfect_film": 0.98}, "number_over_+0.8_eV": {"here": 1, "at_the_same_sites_in_the_perfect_film": 2}}, "rough_addition_to_the_shifts_beside_the_defect_if_it_were_alone,_with_no_background_or_free_carriers,_as_a_point_charge_in_the_film's_calculated_static_permittivity_eV": -0.18, "mean_seconds_for_one_hole_on_16_vCPUs,_with_the_last_two_starting_from_r²SCAN's_orbitals": {"the start in PBEsol": 208, "r²SCAN": 357, "LAK": 400, "HSE06": 2058}, "run_times": ["r²SCAN ground state, with core levels and field gradients, in VASP, 2 runs (168 to 169 atoms): 478 to 848 s each on 16 vCPUs (Intel Xeon).", "single points with a core hole in r²SCAN, then LAK, then HSE06, in VASP, 3 runs (169 atoms): 2,785 to 3,318 s each on 16 vCPUs (AMD EPYC, Intel Xeon).", "LAK ground state, with core levels and field gradients, in VASP (169 atoms): 842 s on 16 vCPUs (AMD EPYC).", "HSE06 ground state, with core levels and field gradients, in VASP (169 atoms): 2,957 s on 16 vCPUs (AMD EPYC)."]}